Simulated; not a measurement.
{"formula": "Na3BaSr2BiSb2", "space_group": "Amm2", "property": "spin–orbit splittings at the band edges", "method": {"name": "r²SCAN with spin–orbit coupling", "program": "dft", "known_error": "In our tests on 11 semiconductors with no atom heavier than tellurium, r²SCAN's split-off energies were typically 5% under the measured ones (in Carrier and Wei, arXiv:cond-mat/0403409), while its gaps are usually too narrow, and its spin splittings have had only one test against measurement (Sakano et al., arXiv:1205.3005)."}, "notes": ["The bands, and so the gap, were made self-consistent with spin–orbit coupling, with no atom moved.", "The remaining notes are on the crystal's structure and ground state.", "Without spin–orbit coupling, the gap in r²SCAN+rVV10 of a compound of Pb, Bi or Po can be far wider than the real one, as it is in PbTe and Bi₂Te₃.", "With spin–orbit coupling a gap in r²SCAN+rVV10 is usually too narrow, so it needn't be nearer the real one than the gap without."], "caution": "Some of these results are doubtful; see the notes after them.", "structure": {"cell": {"a": 4.939, "b": 14.58, "c": 8.256}, "sites": [["Na", "2a", 0, 0, 0], ["Na", "4d", 0, 0.122, 0.3647], ["Ba", "2b", 0.5, 0, 0.6703], ["Sr", "4e", 0.5, 0.2102, 0.0359], ["Bi", "2b", 0.5, 0, 0.2371], ["Sb", "4d", 0, 0.1712, 0.7468]], "relaxed_in": "r²SCAN+rVV10", "starting_structure": "a calculated one from the Open Quantum Materials Database"}, "values": {"r²SCAN_gap_without_the_coupling_eV": 1.28, "r²SCAN_gap_with_the_coupling_eV": 0.99, "valence_top_at": "Γ", "conduction_bottom_at": "Γ", "valence_spin_splitting_meV": 0, "valence_spin_splitting_coefficient_α_eV_Å": 0.06, "conduction_spin_splitting_meV": 0, "conduction_spin_splitting_coefficient_α_eV_Å": "under 0.05"}, "ground_state": {"method": "r²SCAN+rVV10", "program": "dft", "energy_above_hull_meV_per_atom": 3, "magnetic_order": "none"}, "notes_on_the_results": {"notes": ["Without the coupling, the valence edge at Γ has three levels within 215 meV. With it, the second pair of levels there lies 194 meV lower than the first, and the third 570 meV lower. The closest fit to one threefold level has a split-off energy of 448 meV. That doesn't count as a value, since without the coupling another level lies only 99 meV beyond them, and may be among those pairs.", "Without the coupling, the conduction edge isn't a threefold level that lies clear of the other bands, so it gets no split-off energy.", "Spins at the valence edge: the band's two branches lie within 1 meV of each other. Near Γ they part by 2αk, with a linear coefficient α of 0.06 eV Å along [0 1 0], under 0.05 along [1 0 0], and next to nothing at right angles to both. The spins circle round the point at right angles to k, in Rashba's pattern. Their component along any one axis makes up at most 66% of their squared length, with each direction of k weighted by its splitting squared. Rashba's pattern makes up 97% of the spins' squared length, with the same weights.", "Spins at the conduction edge: the band's two branches lie within 1 meV of each other. Near Γ they have no splitting that is linear in k, or one with a coefficient under 0.05 eV Å. The fit gives about 0.023, which is too small to be resolved here."]}, "run_times": {"this_property": ["r²SCAN single point, 2 runs (9 atoms): 9 s (32 k-points) and 20 s (144 k-points) on 4 vCPUs (AMD EPYC).", "r²SCAN single point with band energies, 2 runs (9 atoms, 32 k-points): 9 s (bands at 4 k-points) and 28 s (bands at 64 k-points) on 4 vCPUs (AMD EPYC).", "r²SCAN+SOC single point with band energies (9 atoms, 32 k-points, with a search for the band edges over many further k-points): 41 s on 16 vCPUs (AMD EPYC).", "Together these used 15 vCPU-minutes."]}}